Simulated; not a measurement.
{"formula": "Y2Te3", "space_group": "P2_1/m", "property": "effective masses", "method": {"name": "r²SCAN+rVV10 without spin–orbit coupling or phonons, as the bare bands' conductivity masses, averaged over each edge's carriers at 300 K", "program": "The DFT code and BoltzTraP2 26.3.1", "known_error": "In our tests against HSE06 with spin–orbit coupling, r²SCAN's mean masses were 8% off for the electrons of 12 semiconductors and 13% off for the holes of nine, which were mostly too light."}, "notes": ["A carrier's mass is the harmonic mean over directions.", "The distance to the next band is the least at one k-point, among the states within 0.1 eV of the edge.", "Spin–orbit coupling on its heavy atoms can change the masses markedly.", "Coordinates of k are in the reciprocal axes of the conventional cell.", "The remaining notes are on the crystal's structure and ground state.", "Without spin–orbit coupling, a narrow gap in r²SCAN+rVV10 of a compound of Sb, Te, Hg or Tl can be too wide as well as too narrow.", "With spin–orbit coupling a gap in r²SCAN+rVV10 is usually too narrow, so it needn't be nearer the real one than the gap without."], "caution": "Some of these results are doubtful; see the notes after them.", "values": {"electron_mass_mₑ": 0.64, "electron_masses_by_direction_mₑ": {"along b": 0.32, "at 2° from a": 0.72, "at 2° from the normal to the ab plane": 5.1}, "electron_density_of_states_mass_mₑ": 2.1, "effective_density_of_conduction_states_at_300_K_per_cm3": 7.6e+19, "conduction_bottom_at": "Γ", "distance_to_the_next_conduction_band_eV": 0.0, "hole_mass_mₑ": 0.62, "hole_masses_by_direction_mₑ": {"at 23° from a": 0.31, "at 4° from [101]": 1.0, "along b": 1.5}, "hole_density_of_states_mass_mₑ": 0.86, "effective_density_of_valence_states_at_300_K_per_cm3": 2e+19, "valence_top_at": "Γ", "distance_to_the_next_valence_band_eV": 0.01}, "structure": {"cell": {"a": 7.549, "b": 4.354, "c": 10.895, "beta": 101.52}, "sites": [["Y", "2e", 0.1409, 0.25, 0.1435], ["Y", "2e", 0.2679, 0.25, 0.5167], ["Te", "2e", 0.5211, 0.25, 0.3263], ["Te", "2e", 0.7515, 0.25, 0.0123], ["Te", "2e", 0.9533, 0.25, 0.6589]], "relaxed_in": "r²SCAN+rVV10", "starting_structure": "a calculated one from the Alexandria database"}, "ground_state": {"method": "r²SCAN+rVV10", "program": "dft", "energy_above_hull_meV_per_atom": 46, "magnetic_order": "none"}, "notes_on_the_results": {"notes": ["With spin–orbit coupling the conduction bottom is at a point near k = (0.08, 0, 0.17), so the electrons' masses may differ from these.", "The remaining notes are on the crystal's structure and ground state.", "The crystal lies 46 meV per atom above another structure of this formula, one from the Materials Project in space group Fddd."]}, "run_times": {"this_property": ["r²SCAN+rVV10 single point with band energies, 6 runs (10 atoms, 30 k-points): from 15 s (bands at 48 k-points) to 27 s (bands at 259 k-points) on 16 vCPUs, summing to 1.9 min.", "r²SCAN+rVV10 single point with band energies (10 atoms, 30 k-points, bands at 1 k-point): 16 s on 4 vCPUs (Intel Xeon).", "BoltzTraP2, band interpolation and Boltzmann transport (10 atoms, 5 bands, 811 irreducible k-points): 34 s on 4 vCPUs (AMD EPYC).", "Together these used 35 vCPU-minutes."]}}